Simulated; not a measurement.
{"formula": "Ag2UV2Se6", "space_group": "C2/m", "property": "magnetic ground state among collinear orders", "method": {"name": "r²SCAN", "program": "dft", "known_error": "On compounds of Ce, Yb and the actinides in our tests, it told rightly whether a magnet has a net moment or is an antiferromagnet in 29 of 41, and gave moments to 30 of 43 that have no magnetic order. Its competing phases and elements may have used any of our builds. Put on one zero, their energies agreed within 0.13 meV per atom in nine of ten, but about one magnetic run in fifty ended in another state."}, "notes": ["The moments are spins alone, and a site's is that within a sphere whose radius is about 0.4 of its atom's shortest bond.", "A label such as Se1 counts that element's sites, in the structure's order.", "The values with spin–orbit coupling rest on a further run, with no atom moved and the spins started along c. All the others leave it out. A small change in an actinide's spin doesn't show that the coupling matters little.", "A partly filled 5f shell has several states in r²SCAN, and a calculation can end in one that is up to 0.1 eV per atom above the lowest, with another gap and another ranking of the magnetic orders.", "The moments on uranium are the spins alone, without the orbital moment, which opposes the spin and is usually as large or larger. The real moments on uranium, and their order, may be quite different, or they may vanish.", "r²SCAN puts the filled 5f levels of uranium too high and the empty ones too low, so the real gap may be much wider than r²SCAN's."], "caution": "Some of these results are doubtful; see the notes after them.", "structure": {"cell": {"a": 6.659, "b": 11.277, "c": 6.828, "beta": 97.19}, "sites": [["Ag", "4g", 0, 0.1279, 0], ["U", "2c", 0, 0, 0.5], ["V", "4h", 0, 0.3478, 0.5], ["Se", "4i", 0.3219, 0, 0.2637], ["Se", "8j", 0.2055, 0.1824, 0.7142]], "relaxed_in": "r²SCAN", "starting_structure": "a calculated one from the Alexandria database"}, "values": {"magnetic_order": "ferromagnetic", "kind_of_order_is_decided_in_this_method": false, "net_moment_μB_per_formula_unit": 6.0, "magnetisation_T": 0.27, "site_moments_μB": {"U": 1.81, "V": 2.01, "Se1": -0.11, "Se2": -0.1}, "with_spin_orbit": {"sizes_of_spin_moments_μB": {"U": 1.65, "V": 2.02}, "net_spin_moment_μB_per_formula_unit": 5.92}, "without_it_on_the_same_k_points": {"sizes_of_spin_moments_μB": {"U": 1.81, "V": 2.01}, "net_spin_moment_μB_per_formula_unit": 6.0}, "list_of_orders": [{"order": "parallel spins", "energy_meV_per_magnetic_atom": 0}, {"order": "spins opposed in none of the V–V pairs at 3.43 Å, none of the U–V pairs at 3.75 Å, none at 3.92 Å and half of the U–U pairs at 6.83 Å", "energy_meV_per_magnetic_atom": 0.8}, {"order": "spins opposed in none of the V–V pairs at 3.43 Å, none of the U–V pairs at 3.75 Å, none at 3.92 Å and all of the U–U pairs at 6.83 Å", "energy_meV_per_magnetic_atom": 1.5}, {"order": "U opposed to V (spins opposed in none of the V–V pairs at 3.43 Å, all of the U–V pairs at 3.75 Å, all at 3.92 Å and none of the U–U pairs at 6.83 Å) (0.9 μB on U)", "energy_meV_per_magnetic_atom": 113}, {"order": "spins opposed in all of the V–V pairs at 3.43 Å, half of the U–V pairs at 3.75 Å, half at 3.92 Å and all of the U–U pairs at 6.83 Å", "energy_meV_per_magnetic_atom": 116}]}, "ground_state": {"method": "r²SCAN", "program": "dft", "energy_above_hull_meV_per_atom": 6}, "notes_on_the_results": {"notes": ["By their coarse meshes of k-points, the list's energies can be several meV off.", "The magnetic order is undecided, since the lowest states are too close to rank with confidence. One of them has opposed spins and no net moment, and the values are for another.", "This is the lowest state found from 18 collinear starts. The list's distances and energies, per U or V atom, are from rougher runs with fewer k-points, on the structure relaxed from parallel spins. With the full k-points, and relaxed only where that promised a gain, the best other state of short period (spins opposed in none of the V–V pairs at 3.43 Å, none of U–V at 3.75 Å, none at 3.92 Å and all of U–U at 6.83 Å) lies 1.6 meV per U or V atom higher. An order that turns over less often, as with two layers up and two down, or unevenly, as with one spin in four, lies closer to parallel spins, at +0.8 meV per U or V atom with the full k-points, but isn't counted as the best other state. The gap depends on the order: in r²SCAN and on the same k-points, another state, with opposed spins and no net moment, has a gap that is 0.06 eV wider. In the rougher runs, an opposed order at +1.5 meV per U or V atom has a gap in r²SCAN that is 0.12 eV wider than parallel spins'. The list leaves out further states, from +40 up."]}}